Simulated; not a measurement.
{"formula": "C16H30NiO6", "space_group": "P-1", "property": "band gap", "method": {"name": "HSE06, without phonons or spin–orbit coupling", "program": "dft", "known_error": "In our tests on 44 magnetic insulators of 3d metals, HSE06 missed the measured gap, mostly an edge of absorption, by 0.7 eV on average, and was usually too wide."}, "notes": ["The least direct gap is taken within one spin.", "HSE06's band edges were sought on its k-mesh, at points where the ground state's bands lie at or near their edges, and where its own levels pointed to a narrower gap. So a place that symmetry doesn't fix is usually taken from those bands, and is only rough.", "Excitations within a partly filled d shell can absorb light far below this gap.", "Coordinates of k are in the reciprocal axes of the conventional cell.", "The remaining notes are on the crystal's structure and ground state.", "r²SCAN+rVV10 can choose the wrong magnetic order, or give one to a crystal that really has none."], "caution": "The crystal's structure or ground state is in some doubt; see the notes after the results.", "values": {"band_gap_eV": 3.96, "gap_type": "indirect", "valence_top_at": "zone-boundary point k = (0.5, −0.5, 0)", "conduction_bottom_at": "zone-boundary point k = (0, 0.5, 0)", "least_direct_gap_eV": 4.06, "least_direct_gap_at": "near k = (−0.4, 0.25, 0.1)"}, "structure": {"cell": {"a": 5.14, "b": 9.094, "c": 9.364, "alpha": 94.22, "beta": 99.6, "gamma": 98.37}, "sites": [["Ni", "1a", 0, 0, 0], ["H", "2i", 0.0124, 0.461, 0.3721], ["H", "2i", 0.0415, 0.1073, 0.582], ["H", "2i", 0.0891, 0.3027, 0.6295], ["H", "2i", 0.0678, 0.4625, 0.8652], ["H", "2i", 0.1235, 0.8189, 0.2842], ["H", "2i", 0.3033, 0.4023, 0.4567], ["H", "2i", 0.3047, 0.5727, 1.0076], ["H", "2i", 0.317, 0.2694, 0.8796], ["H", "2i", 0.3202, 0.5311, 0.3257], ["H", "2i", 0.3425, 0.5812, 0.8243], ["H", "2i", 0.3156, 0.8718, 0.6391], ["H", "2i", 0.4147, -0.0031, 0.8572], ["H", "2i", 0.3516, 0.6862, 0.5837], ["H", "2i", 0.4819, 0.1902, 0.7494], ["H", "2i", 0.4536, 0.1629, 0.4755], ["C", "2i", 0.0409, 0.6992, 0.8886], ["C", "2i", 0.0616, 0.194, 0.6721], ["C", "2i", 0.1591, 0.3009, 0.2359], ["C", "2i", 0.2016, 0.4297, 0.353], ["C", "2i", 0.196, 0.5704, 0.8971], ["C", "2i", 0.2935, 0.1812, 0.7904], ["C", "2i", 0.3246, 0.1906, 0.2509], ["C", "2i", 0.4582, 0.7994, 0.6169], ["O", "2i", 0.105, 0.7983, 0.9961], ["O", "2i", 0.2466, 0.0392, 0.8455], ["O", "2i", 0.3078, 0.0764, 0.1596]], "relaxed_in": "r²SCAN+rVV10", "starting_structure": "a measured one from the Crystallography Open Database"}, "ground_state": {"method": "r²SCAN+rVV10", "program": "dft", "energy_above_hull_meV_per_atom": 115, "band_gap_eV": 2.62, "magnetic_order": "ferromagnetic", "kind_of_order_is_decided_in_this_method": false}, "notes_on_the_results": {"notes": ["Both edges belong to the minority spin.", "The remaining notes are on the crystal's structure and ground state.", "Its volume ends 6% smaller than in the measured structure from which it began. The calculation leaves out thermal and zero-point expansion.", "The magnetic order is undecided, since the lowest states are too close to rank with confidence."]}, "run_times": {"this_property": ["HSE06 single point with band energies (53 atoms, 20 k-points, bands at 6 k-points, spin-polarised): 62 s on 16 vCPUs (AMD EPYC)."]}}